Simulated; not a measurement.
{"series": "on bare Al(111): M(NMe₂)₄ dissociates at its bond to NMe₂", "what_changes": "the central atom M", "about": "These values are gathered from the members' own records, and the series may have further members that aren't given here. A pair of members is compared in the methods that have both. The methods disagree on it if two put it in opposite orders, each by more than any stated margin, and it's otherwise too close to tell if one is within that margin. Signs are counted likewise. A percentage is null where the mean size is within the margin. Agreement between methods doesn't show that they're right.", "quantities": [{"quantity": "the largest rise on the whole way from the reactants to the products, any desorption included, in eV", "methods_and_checks": ["Plane-wave PAW DFT on slabs in the DFT code, with no zero-point terms. A learned potential proposed the structures, r²SCAN+rVV10 converged them, and any other method is a single point on those. This sort of step missed our check against measurements. Against 10 barriers from the gas to the dissociation of H₂, CH₄ and NH₃ on elemental metals, derived from experiments, r²SCAN+rVV10 was off by 0.34 eV on average (55% of their mean size), and too low in 9. Of 24 differences over 0.3 eV between those cases, r²SCAN+rVV10 had the right sign in 24, and was off by 0.26 eV (35%) on average. Most of the references are for a rigid face, where ours relaxes. That of H₂ on Ru is on the way in from the gas, where ours is a later saddle. No precursor was checked. RPBE has no dispersion term, so can put a state that dispersion binds, as it does a large adsorbed molecule, far too high. The methods' agreement is therefore also counted without it."], "members": [{"member": "Hf", "note": "Its own record lists a doubt. One of its bonds parts where no saddle was located, so its value may be too low. Its saddle is very loose, or another motion's.", "r²SCAN+rVV10": 0.8, "rev-vdW-DF2": 0.69, "RPBE": 1.14}, {"member": "Ti", "note": "Its own record lists a doubt. One of its bonds parts where no saddle was located, so its value may be too low. Its saddle is very loose, or another motion's.", "r²SCAN+rVV10": 0.5, "rev-vdW-DF2": 0.4, "RPBE": 1.37}], "agreement": {"margin": 0.03, "all methods but RPBE": {"on_each_member's_sign": {"agree": 2, "disagree": 0}, "on_each_pair's_order": {"agree": 1, "disagree": 0}}, "all methods": {"on_each_member's_sign": {"agree": 2, "disagree": 0}, "on_each_pair's_order": {"agree": 0, "disagree": 1}}, "rev-vdW-DF2 against r²SCAN+rVV10": {"on_each_member's_sign": {"agree": 2, "disagree": 0}, "on_each_pair's_order": {"agree": 1, "disagree": 0}, "mean_difference": -0.105, "mean_absolute_difference_as_percent_of_the_mean_size": 16.2, "mean_absolute_difference_in_changes_between_members_as_percent_of_their_mean_size": 3.3}, "RPBE against r²SCAN+rVV10": {"on_each_member's_sign": {"agree": 2, "disagree": 0}, "on_each_pair's_order": {"agree": 0, "disagree": 1}, "mean_difference": 0.605, "mean_absolute_difference_as_percent_of_the_mean_size": 93.1, "mean_absolute_difference_in_changes_between_members_as_percent_of_their_mean_size": 176.7}}}, {"quantity": "the adsorption energy, in eV", "methods_and_checks": ["Plane-wave PAW DFT on slabs in the DFT code, with no zero-point terms. A learned potential proposed the structures, r²SCAN+rVV10 converged them, and any other method is a single point on those. This sort of step missed our check against measurements. Against 10 barriers from the gas to the dissociation of H₂, CH₄ and NH₃ on elemental metals, derived from experiments, r²SCAN+rVV10 was off by 0.34 eV on average (55% of their mean size), and too low in 9. Of 24 differences over 0.3 eV between those cases, r²SCAN+rVV10 had the right sign in 24, and was off by 0.26 eV (35%) on average. Most of the references are for a rigid face, where ours relaxes. That of H₂ on Ru is on the way in from the gas, where ours is a later saddle. No precursor was checked. RPBE has no dispersion term, so can put a state that dispersion binds, as it does a large adsorbed molecule, far too high. The methods' agreement is therefore also counted without it."], "members": [{"member": "Hf", "note": "Its own record lists a doubt.", "r²SCAN+rVV10": -1.82, "rev-vdW-DF2": -1.76, "RPBE": 0.57}, {"member": "Ti", "note": "Its own record lists a doubt.", "r²SCAN+rVV10": -1.31, "rev-vdW-DF2": -1.31, "RPBE": 0.99}], "agreement": {"margin": 0.03, "all methods but RPBE": {"on_each_member's_sign": {"agree": 2, "disagree": 0}, "on_each_pair's_order": {"agree": 1, "disagree": 0}}, "all methods": {"on_each_member's_sign": {"agree": 0, "disagree": 2}, "on_each_pair's_order": {"agree": 1, "disagree": 0}}, "rev-vdW-DF2 against r²SCAN+rVV10": {"on_each_member's_sign": {"agree": 2, "disagree": 0}, "on_each_pair's_order": {"agree": 1, "disagree": 0}, "mean_difference": 0.03, "mean_absolute_difference_as_percent_of_the_mean_size": 1.9, "mean_absolute_difference_in_changes_between_members_as_percent_of_their_mean_size": 11.8}, "RPBE against r²SCAN+rVV10": {"on_each_member's_sign": {"agree": 0, "disagree": 2}, "on_each_pair's_order": {"agree": 1, "disagree": 0}, "mean_difference": 2.34, "mean_absolute_difference_as_percent_of_the_mean_size": 149.8, "mean_absolute_difference_in_changes_between_members_as_percent_of_their_mean_size": 17.6}}}, {"quantity": "the reaction energy, in eV", "methods_and_checks": ["Plane-wave PAW DFT on slabs in the DFT code, with no zero-point terms. A learned potential proposed the structures, r²SCAN+rVV10 converged them, and any other method is a single point on those. This sort of step missed our check against measurements. Against 10 barriers from the gas to the dissociation of H₂, CH₄ and NH₃ on elemental metals, derived from experiments, r²SCAN+rVV10 was off by 0.34 eV on average (55% of their mean size), and too low in 9. Of 24 differences over 0.3 eV between those cases, r²SCAN+rVV10 had the right sign in 24, and was off by 0.26 eV (35%) on average. Most of the references are for a rigid face, where ours relaxes. That of H₂ on Ru is on the way in from the gas, where ours is a later saddle. No precursor was checked. RPBE has no dispersion term, so can put a state that dispersion binds, as it does a large adsorbed molecule, far too high. The methods' agreement is therefore also counted without it."], "members": [{"member": "Hf", "note": "Its own record lists a doubt.", "r²SCAN+rVV10": -1.32, "rev-vdW-DF2": -1.4, "RPBE": 0.76}, {"member": "Ti", "note": "Its own record lists a doubt.", "r²SCAN+rVV10": -1.03, "rev-vdW-DF2": -1.13, "RPBE": 1.21}], "agreement": {"margin": 0.03, "all methods but RPBE": {"on_each_member's_sign": {"agree": 2, "disagree": 0}, "on_each_pair's_order": {"agree": 1, "disagree": 0}}, "all methods": {"on_each_member's_sign": {"agree": 0, "disagree": 2}, "on_each_pair's_order": {"agree": 1, "disagree": 0}}, "rev-vdW-DF2 against r²SCAN+rVV10": {"on_each_member's_sign": {"agree": 2, "disagree": 0}, "on_each_pair's_order": {"agree": 1, "disagree": 0}, "mean_difference": -0.09, "mean_absolute_difference_as_percent_of_the_mean_size": 7.7, "mean_absolute_difference_in_changes_between_members_as_percent_of_their_mean_size": 6.9}, "RPBE against r²SCAN+rVV10": {"on_each_member's_sign": {"agree": 0, "disagree": 2}, "on_each_pair's_order": {"agree": 1, "disagree": 0}, "mean_difference": 2.16, "mean_absolute_difference_as_percent_of_the_mean_size": 183.8, "mean_absolute_difference_in_changes_between_members_as_percent_of_their_mean_size": 55.2}}}]}